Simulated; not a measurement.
{"formula": "Cs2NaAs7", "space_group": "P2_1/c", "property": "effective masses", "method": {"name": "r²SCAN+rVV10 without spin–orbit coupling or phonons, as the bare bands' conductivity masses, averaged over each edge's carriers at 300 K", "program": "The DFT code and BoltzTraP2 26.3.1", "known_error": "In our tests against HSE06 with spin–orbit coupling, r²SCAN's mean masses were 8% off for the electrons of 12 semiconductors and 13% off for the holes of nine, which were mostly too light."}, "notes": ["A carrier's mass is the harmonic mean over directions.", "The distance to the next band is the least at one k-point, among the states within 0.1 eV of the edge.", "A density-of-states mass gives the effective density of states at 300 K, and can lie under the conductivity mass where a band isn't parabolic.", "Coordinates of k are in the reciprocal axes of the conventional cell.", "The remaining notes are on the crystal's structure and ground state.", "The gap in r²SCAN+rVV10 is typically 20 to 30% too narrow, by our tests."], "values": {"electron_mass_mₑ": 1.0, "electron_masses_by_direction_mₑ": {"at 20° from [101]": 0.73, "along b": 0.92, "at 12° from [10−1]": 2.4}, "electron_density_of_states_mass_mₑ": 1.6, "effective_density_of_conduction_states_at_300_K_per_cm3": 5.1e+19, "conduction_bottom_at": "near k = (0.22, 0, 0.08)", "distance_to_the_next_conduction_band_eV": 0.01, "hole_mass_mₑ": 1.3, "hole_masses_by_direction_mₑ": {"at 21° from c": 0.85, "along b": 1.6, "at 20° from [10−1]": 2.4}, "hole_density_of_states_mass_mₑ": 1.2, "effective_density_of_valence_states_at_300_K_per_cm3": 3.3e+19, "valence_top_at": "Γ", "distance_to_the_next_valence_band_eV": 0.07}, "structure": {"cell": {"a": 11.72, "b": 10.852, "c": 10.196, "beta": 89.92}, "sites": [["Cs", "4e", 0.0119, 0.2014, 0.0374], ["Cs", "4e", 0.2626, 0.495, 0.1489], ["Na", "4e", 0.4645, 0.697, 0.5573], ["As", "4e", 0.0934, -0.0013, 0.3226], ["As", "4e", 0.2109, 0.6551, 0.7159], ["As", "4e", 0.2191, 0.1677, 0.3119], ["As", "4e", 0.2565, 0.5478, 0.5124], ["As", "4e", 0.3289, 0.1359, 0.1006], ["As", "4e", 0.3887, 0.6376, 0.8338], ["As", "4e", 0.4165, 0.0765, 0.3136]], "relaxed_in": "r²SCAN+rVV10", "starting_structure": "a measured one from the Crystallography Open Database"}, "ground_state": {"method": "r²SCAN+rVV10", "program": "dft", "energy_above_hull_meV_per_atom": 0, "magnetic_order": "none"}, "run_times": {"this_property": ["r²SCAN+rVV10 single point with band energies, 7 runs (40 atoms, 8 k-points): from 8 s (bands at 1 k-point) to 9.3 min (bands at 320 k-points) on 16 vCPUs, summing to 19 min.", "BoltzTraP2, band interpolation and Boltzmann transport (40 atoms, 16 bands, 379 irreducible k-points): 11 s on 4 vCPUs (Intel Xeon).", "Together these used 5.0 vCPU-hours."]}}